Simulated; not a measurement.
{"formula": "RbCeTe4", "space_group": "P4/nbm", "property": "band gap", "method": {"name": "HSE06, without phonons or spin–orbit coupling", "program": "dft", "known_error": "We have no test on such magnets, and in our tests on 44 magnetic insulators of 3d metals HSE06 missed the measured gap by 0.7 eV on average."}, "notes": ["Whether the gap is direct is judged in the zone of the magnetic cell, which is twice as large as the crystal's primitive cell and folds its bands.", "Spin–orbit coupling, which is left out, splits a partly filled f shell, and may change this gap markedly.", "The remaining notes are on the crystal's structure and ground state.", "r²SCAN leaves the 4f electron of trivalent Ce at the Fermi level, which can make an insulator a metal. A partly filled 4f shell has several states in r²SCAN, and a calculation can end in one that is up to 0.1 eV per atom above the lowest.", "r²SCAN+rVV10 can choose the wrong magnetic order, or give one to a crystal that really has none."], "caution": "The crystal's structure or ground state is in some doubt; see the notes after the results.", "values": {"band_gap_eV": 1.0, "gap_type": "indirect", "least_direct_gap_eV": 1.21, "band_gap_with_spin_orbit_eV": null}, "structure": {"origin_choice": 2, "cell": {"a": 6.968, "c": 9.049}, "sites": [["Rb", "2a", 0.25, 0.25, 0], ["Ce", "2b", 0.25, 0.25, 0.5], ["Te", "8m", 0.1082, 0.8918, 0.2899]], "relaxed_in": "r²SCAN+rVV10", "starting_structure": "a calculated one from the Open Quantum Materials Database"}, "ground_state": {"method": "r²SCAN+rVV10", "program": "dft", "energy_above_hull_meV_per_atom": 5, "band_gap_eV": 0.68, "band_gap_with_spin_orbit_eV": 0.62, "magnetic_order": "antiferromagnetic", "kind_of_order_is_decided_in_this_method": false}, "notes_on_the_results": {"notes": ["HSE06 with spin–orbit coupling isn't set up here for magnets. The change that the coupling makes in r²SCAN+rVV10 would leave a gap of 0.94 eV, but what it does to this partly filled shell there needn't hold in HSE06.", "The remaining notes are on the crystal's structure and ground state.", "The magnetic order is undecided, since the lowest states are too close to rank with confidence.", "The gap depends on the order: in r²SCAN+rVV10 and on the same k-points, another state, with a net moment of 1.0 μB per formula unit, has a gap that is 0.07 eV narrower.", "An earlier run with moments ended about 38 meV per atom below the ground state that is given, in a state of the electrons that the final runs didn't find again. So the crystal's energy is probably too high by about that, and the differences between its magnetic orders are in doubt."]}, "run_times": {"this_property": ["HSE06 single point with band energies, 2 runs (24 atoms, 8 k-points, bands at 10 k-points, spin-polarised): 19 to 24 min each on 32 vCPUs (Intel Xeon).", "PBEsol+U single point, 2 runs (24 atoms, 4 k-points, spin-polarised): 23 s to 2.5 min each on 4 vCPUs (Intel Xeon).", "PBEsol+U single point (24 atoms, 4 k-points, spin-polarised): 2.7 min on 16 vCPUs (Intel Xeon).", "PBEsol+U search for the lowest filling of the orbitals (24 atoms, 4 k-points, spin-polarised, light settings): 2.3 min on 4 vCPUs (Intel Xeon).", "Together these used 24 vCPU-hours."]}}